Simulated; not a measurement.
{"formula": "CeRu4P12", "space_group": "Im-3", "property": "relaxed structure and ground state", "method": {"name": "PBE0", "program": "dft", "in_general": "The crystal is relaxed with density functional theory in a plane-wave PAW code, using PBE0, a hybrid functional with a quarter of exact exchange, with spin. DFT starts from a learned potential's guess (PET-MAD or PET-OMat) where that lies near the starting structure, and from the starting structure too where the guess goes far. A few collinear magnetic orders are tried wherever a moment survives, and the relaxation keeps the starting symmetry unless such an order lowers it. All this is at 0 K, for perfectly ordered crystals, without zero-point energy, spin–orbit coupling, a Hubbard U or long-range dispersion forces. Here r²SCAN relaxes each crystal first and searches its magnetic orders. PBE0 then relaxes it again on a coarser k-mesh, and its energy is corrected to the usual mesh by the change that r²SCAN shows between the two. In HSE06, where we tested it, that leaves an error of about 2 meV per atom in an insulator, and up to 20 in a metal. Where both functionals give a crystal no moments and a gap of over 0.15 eV, and r²SCAN shows that the coarser mesh displaces its structure, that is corrected in the same way.", "caveats": ["Elemental Ce has several states of the f electrons in PBE0, and we haven't checked that the lowest is found. So a formation energy is less sure than usual."]}, "notes": ["Ce's 4f electrons are in the valence. Functionals often place such levels poorly, and we haven't tested PBE0 on them.", "Elemental Ce has several states of the f electrons in PBE0, and we haven't checked that the lowest is found. So a formation energy is less sure than usual."], "values": {"volume_Å3_per_atom": 15.16, "density_g_per_cm3": 5.9, "formation_energy_eV_per_atom": -0.877, "band_gap_eV": 0.83, "least_direct_gap_eV": 0.89, "magnetic_order": "antiferromagnetic", "net_spin_moment_μB_per_formula_unit": 0.0, "largest_atomic_spin_moment_μB": 0.92}, "structure": {"cell": {"a": 8.018}, "sites": [["Ce", "2a", 0, 0, 0], ["Ru", "8c", 0.25, 0.25, 0.25], ["P", "24g", 0, 0.1435, 0.3585]], "relaxed_in": "PBE0", "starting_structure": "a calculated one from the Materials Project", "before_relaxation": {"space_group": "Im-3", "cell": {"a": 8.055}, "sites": [["Ce", "2a", 0, 0, 0], ["Ru", "8c", 0.25, 0.25, 0.25], ["P", "24g", 0, 0.1433, 0.3565]]}}, "notes_on_the_results": {"notes": ["Relaxed CeRu₄P₁₂: space group Im-3, 17 atoms in the primitive cell, 15.16 Å³ per atom, 5.90 g/cm³", "Neighbours: Ce has 12 P at 3.10 Å and 8 Ru at 3.47 Å. Ru has 6 P at 2.35 Å and 2 Ce at 3.47 Å [RuP₆ octahedron, angles 82 to 98°]. P has 2 P at 2.27 and 2.30 Å, 2 Ru at 2.35 Å and 1 Ce at 3.10 Å.", "Formation energy: −0.877 eV per atom, from double hcp Ce (space group P6_3/mmc, ferromagnetic in the lowest state that our search found in PBE0; PBE0 puts this form 16 meV per atom lower than fcc Ce), hcp Ru (space group P6_3/mmc) and black P (space group Cmce; measured enthalpies usually start from red P or else from white P, which lies higher).", "Magnetism: undecided, since the states that were compared may fill their orbitals differently. The results here are for the one that ends lowest, which is antiferromagnetic, with no net moment. That doubt is from r²SCAN's search. Spins are opposed in all of the Ce–Ce pairs at 6.94 Å and in none at 8.02 Å. The spins form alternating (100) layers, 4.0 Å apart. The moments within atomic spheres, whose radii are about 0.4 of each atom's shortest bond and so grow with it, are Ce ±0.92 μB. r²SCAN searched the magnetic orders from four collinear starts, and its best whose large Ce spins aren't parallel was then relaxed in PBE0 too. In PBE0 that lies 86 meV per Ce below the state whose large Ce spins are parallel, give or take 340 on these k-meshes, which is too little to rank them. So that difference isn't given as the energy between orders.", "PBE0 began from r²SCAN's result, and ran on a coarser k-mesh. r²SCAN doesn't end in one state on that mesh and on the usual one, so it can't correct the energy for that mesh, which may leave it off by a few meV per atom.", "r²SCAN had relaxed the crystal to 15.43 Å³ per atom.", "Band gap (PBE0): 0.83 eV, indirect. The least direct gap is 0.89 eV. That is in the zone of the magnetic cell, which is twice as large as the crystal's primitive cell and folds its bands. On this structure r²SCAN's gap is 0.43 eV, and its least direct gap is 0.51 eV."]}, "run_times": {"this_calculation": ["r²SCAN single point, 11 runs: from 11 s (17 atoms, 5×5×5 k-mesh, light settings) to 5.6 min (17 atoms, 6×6×6 k-mesh, spin-polarised) on 4 vCPUs, summing to 21 min.", "r²SCAN single point, 9 runs (spin-polarised): from 12 s (17 atoms, 6×6×6 k-mesh, light settings) to 3.1 min (34 atoms, 108 k-points, light settings) on 16 vCPUs, summing to 10 min.", "r²SCAN relaxation (17 atoms, 6×6×6 k-mesh, spin-polarised, 5 steps): 58 s on 16 vCPUs (AMD EPYC).", "PBE0 single point, 5 runs (spin-polarised): from 2.7 min (17 atoms, 32 k-points) to 9.4 min (34 atoms, 16 k-points) on 16 vCPUs, summing to 27 min.", "PBE0 single point (34 atoms, 3×3×3 k-mesh, spin-polarised): 2.5 min on 32 vCPUs (Intel Xeon).", "PBEsol+U single point, 6 runs (spin-polarised): from 9 s (17 atoms, 3×3×3 k-mesh) to 52 s (34 atoms, 2×2×2 k-mesh) on 4 vCPUs, summing to 3.1 min.", "PBEsol+U search for the lowest filling of the orbitals, 3 runs (spin-polarised, light settings): from 16 s (17 atoms, 3×3×3 k-mesh) to 61 s (34 atoms, 2×2×2 k-mesh) on 4 vCPUs, summing to 2.2 min.", "PBE0 relaxation, 2 runs (spin-polarised, 5 steps): 5.4 min (17 atoms, 32 k-points) and 14 min (34 atoms, 16 k-points) on 16 vCPUs (AMD EPYC).", "r²SCAN single point with band energies, 2 runs (34 atoms, 5×5×5 k-mesh, spin-polarised): 46 s (bands at 23 k-points) and 2.1 min (bands at 32 k-points) on 16 vCPUs.", "PBE0 single point with band energies, 2 runs (34 atoms, 3×3×3 k-mesh, bands at 4 k-points, spin-polarised): 7.6 to 11 min each on 32 vCPUs (Intel Xeon).", "Together these used 29 vCPU-hours."]}}